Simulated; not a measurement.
{"formula": "Cs2Sn2Sb2Te", "space_group": "C2/m", "property": "Bader charges", "method": {"name": "r²SCAN+rVV10, with Bader's analysis of the density", "program": "our DFT code", "known_error": "In our tests on over 100 crystals, our DFT code's and VASP's mean charges of an element differed by 0.01 e in the median, and by about 0.3 e at most, in perchlorates, where our DFT code's match a calculation with all the electrons."}, "notes": ["A Bader charge is not an oxidation state: in a salt it's usually smaller, and in an alloy it also counts how the atoms share the space.", "Our own script averages the atoms' charges, and gives any maximum of the density on a bond between two like atoms of a non-metal or metalloid to those atoms.", "Electrons between the atoms, as in an electride, count as an atom's unless the density has a maximum there.", "The values leave out spin–orbit coupling."], "structure": {"cell": {"a": 15.92, "b": 4.792, "c": 9.777, "beta": 124.87}, "sites": [["Cs", "4i", 0.4432, 0, 0.2297], ["Sn", "4i", 0.1986, 0, 0.326], ["Sb", "4i", 0.1753, 0, 0.6017], ["Te", "2a", 0, 0, 0]], "relaxed_in": "r²SCAN+rVV10", "starting_structure": "a calculated one from the Alexandria database"}, "values": {"mean_charges_e": {"Cs": 0.76, "Sn": 0.34, "Sb": -0.68, "Te": -0.83}, "mean_basin_volumes_Å3": {"Cs": 41.9, "Sn": 31.7, "Sb": 48.8, "Te": 50.7}}, "ground_state": {"method": "r²SCAN+rVV10", "program": "our DFT code", "energy_above_hull_meV_per_atom": 103, "magnetic_order": "none"}, "notes_on_the_results": {"notes": ["The basins leave out 3% of the cell, where the density is under 0.001 electrons per bohr³."]}, "run_times": {"this_property": ["Our DFT code, r²SCAN+rVV10 single point with Bader charges (7 atoms, 288 k-points): 22 s on 16 vCPUs (Intel Xeon)."]}}